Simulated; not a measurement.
{"step": "SiH(CH3)3* → Si(CH3)3* + H*", "covered_by": "Si*, 12 in the cell, or 10.7 a nm²", "face": "Mo(110)", "about": "Part of a network of reactions for the thermal atomic layer deposition of Mo on itself. The slab was cut from the crystal at rev-vdW-DF2's lattice (a = 3.149 Å), and is 6.7 Å thick, with its lowest 50% of atoms held. In rev-vdW-DF2's tests of this slab with Cl, CO and an adatom, a finer k-mesh than the energies' moved an energy of adsorption by up to 0.03 eV (1.5%), a wider cell (where the site was the same) by 0.02 eV (0.8%), and more held layers by 0.02 eV (0.9%), where the percentages are of those energies' mean size. ", "method": "Plane-wave PAW DFT in our DFT code. rev-vdW-DF2 made the structures and vibrations, from starts that learned potentials proposed, and r²SCAN+rVV10, optB88-vdW and RPBE are single points on those structures. optB88-vdW is close kin to rev-vdW-DF2, so their agreement shows little. RPBE has no dispersion, so it binds large fragments too weakly, to the slab and to each other. A star marks what is adsorbed. Energies are electronic, with no zero-point energy unless they say so. PET-MAD ran with D3 dispersion. The slab is Mo64, with its lowest 32 atoms held, in a cell of 1.12 nm² by 27.5 Å, with a dipole correction. Its k-mesh is 2×2 shifted for structures and 3×3 for energies, which are extrapolated from a Gaussian smearing of 0.2 eV. Each energy had a search for lower electronic states. rev-vdW-DF2's also tested for a magnet, and the other methods have spin only where it found one. In a bond or a structure the slab's atoms are marked (s) and the layer's (l), and z is from the slab's highest atom under the layer alone. Atoms count as bonded within 1.22 times the sum of their covalent radii plus 0.1 Å, and hollows of different stacking aren't told apart. Wavenumbers are with the slab held still, so by the reduced mass the stretch of a bond to one of its atoms is too low, by up to about half where that atom is much the lighter. The layer is held still too, so the stretch of a heavy atom's bond to one of its light atoms can be several times too low. The layer serves as the surface. Its atoms stay near their places in the lowest arrangement found in which all touch the slab, and none of the slab's moves by over about 1.8 Å. Each energy is taken against that layer alone. Whatever the equation names is added to the whole layer. Whether such a layer would form, or last at a process's temperature, isn't tested here. Each reactant and product is at its lowest found, in a cell of its own with the whole layer. But SiH(CH3)3* was sought by landing the free molecule, so a lower form may lie behind a barrier. A path may pass through such a form, and the values still count from the given one.", "the_layer_alone_in_rev-vdW-DF2": {"copies_by_their_bonds": {"Si to 4 Mo": 8, "Si to 3 Mo": 4}, "contacts_of_bonding_length_between_copies": {"Si–Si": 12}}, "search": "The learned potential PET-MAD began 18 scans and 40 guesses with the bonds half made, and refined the lowest. DFT tried 3 of its lowest paths, and a lower one may exist. Moves between sites are taken to be faster than the step.", "known_errors": ["Against 15 barriers of small molecules on Ru, Rh, Ir and NiAl, derived from measurements (three are those of functionals that match molecular beams, one of them RPBE), the mean absolute error was 0.41 eV (46% of the mean size) in rev-vdW-DF2, 0.50 (55%) in r²SCAN+rVV10, 0.35 (39%) in optB88-vdW and 0.16 (18%) in RPBE. On average rev-vdW-DF2 put the 7 from the gas 0.56 eV (77%) too low, the 5 splittings on the surface 0.29 eV (31%) too low and the 3 recombinations 0.28 eV (22%) too high. In rev-vdW-DF2, 29 differences between them of over 0.2 eV (0.87 on average) were 58% off, and 86% had the right sign. So rev-vdW-DF2 missed our pass mark (0.2 eV and 25%, with differences under 50% off and 85% right in sign). RPBE met it. Trends between faces are barely tested. No measured case had a halogen, a precursor or a large ligand, or was on Mo or a silicide.", "That check is of clean faces. Among spectators only two values were checked, water's binding among O on Ru and CO's barrier to burning among O on Rh (with 0.44 of a layer, against the measured 0.5), and the mean absolute error was 0.18 eV (20% of the mean size) in rev-vdW-DF2, 0.33 (37%) in r²SCAN+rVV10, 0.18 (21%) in optB88-vdW and 0.27 (30%) in RPBE. These are too few for a pass.", "A lower arrangement may exist. A fragment that is no step's reactant has seldom had such a start.", "Of 161 random states and tops on covered faces, a search twice as long from another seed found one lower by over 0.1 eV for 29 (18%), by 1.12 eV at most, and only a higher one for 25. It found one for 1 of the 2 that had none.", "In 14 random cases with no spin in the narrower cells, VASP's r²SCAN+rVV10 gave the saddles' heights over their two ends within 0.008 eV of this program's on average (1.0% of their mean size), and 0.04 eV at worst."], "outcome": "The top is a saddle that was converged on DFT's forces, with a negative curvature along its mode. DFT relaxations from its two sides gave the structures before and after it. Those could stop at 0.05 eV/Å, so either may be a shelf and no true minimum.", "top_above_the_reactants_eV": {"covered": {"rev-vdW-DF2": 0.19, "r²SCAN+rVV10": 0.1, "optB88-vdW": 0.27, "RPBE": 0.29, "range": "0.19 eV, 89% of their mean size (0.17 eV without RPBE)"}}, "top_above_the_free_molecule_eV": {"covered": {"rev-vdW-DF2": -0.28, "r²SCAN+rVV10": -0.38, "optB88-vdW": -0.3, "RPBE": 0.52, "range": "0.90 eV, 243% of their mean size (0.10 eV without RPBE)", "signs": "differ, but only by RPBE's"}}, "rates": {"about": "By transition-state theory, at kT/h over the highest in free energy of the top and the two sides, with no tunnelling, diffusion or count of equivalent paths. Where two fragments meet, a constant is per site, and is to be multiplied by both coverages. The adsorbate's atoms vibrate harmonically on a rigid slab, with imaginary modes and those under 50 cm⁻¹ raised to that, which understates the entropy of what is loosely bound. They leave out the layer's own vibrations and the entropy of its arrangements. The products apart have no energy here, so no rise to them is counted.", "°C": [200, 300, 400], "forward": {"rev-vdW-DF2_zero_point_change_to_the_top_eV": -0.07, "rev-vdW-DF2_prefactor_over_the_top_at_300_°C_per_s": "9.2e+11", "log10_rate_constant_per_s": {"rev-vdW-DF2": [10.7, 10.9, 11.1], "r²SCAN+rVV10": [11.7, 11.7, 11.8], "optB88-vdW": [9.8, 10.2, 10.5], "RPBE": [9.7, 10.1, 10.4], "range": [2.0, 1.6, 1.4], "range_without_RPBE": [1.9, 1.5, 1.3]}}, "from_the_gas": {"about": "Of an ideal gas that is trapped at every collision, and then either leaves or takes this step, on 15 sites a nm².", "collisions_per_site_and_s_at_10_Pa": [9400.0, 8500.0, 7900.0], "log10_chance_per_collision": {"rev-vdW-DF2": [-0.6, -1.0, -1.3], "r²SCAN+rVV10": [-0.1, -0.4, -0.6], "optB88-vdW": [-0.5, -0.9, -1.1], "RPBE": [-9.1, -8.0, -7.3], "range": [9.0, 7.6, 6.7], "range_without_RPBE": [0.5, 0.6, 0.7]}}}, "in_rev-vdW-DF2": {"apart": {"SiH(CH3)3*": "no bond to the slab", "H*": "H to 1 Si"}, "along_the_path": {"before": {"eV_against_the_top_on_the_structures_mesh": -0.1, "parting_Si5–H6_Å": 1.58, "bonded": "H to 1 Si"}, "top": {"eV_against_the_top_on_the_structures_mesh": 0.0, "parting_Si5–H6_Å": 1.7, "bonded": "H to 1 Si"}, "after": {"eV_against_the_top_on_the_structures_mesh": -1.1, "parting_Si5–H6_Å": 3.17, "bonded": "Si to 1 Si; H to 1 Si"}}, "at_the_top": {"bonds_to_the_slab_Å": {"H6–Si(l)": [1.69]}, "own_bonds_Å": {"C1–Si5": 1.88, "Si5–H6": 1.7, "Si5–C7": 1.87, "Si5–C11": 1.89}, "bader_charge_e": -0.11, "bader_charges_e": {"C1": -0.73, "Si5": 2.52, "C7": -0.73, "C11": -0.7}, "work_function_eV": {"the_layer_alone": 5.19, "with_it": 4.49}, "wavenumbers_cm-1": "128i 34 52 74 106 123 147 167 183 198 212 233 381 592 628 666 676 698 728 764 820 833 846 1227 1230 1239 1360 1388 1396 1398 1402 1407 1416 2923 2927 2932 2995 2998 3006 3017 3019 3025", "structure_Å": "C1 0.00 0.00 5.10; H2 -0.05 -0.04 6.21; H3 -0.86 0.59 4.75; H4 -0.10 -1.02 4.71; Si5 1.63 0.80 4.61; H6 2.00 1.66 3.20; C7 3.13 -0.30 4.82; H8 3.34 -0.42 5.90; H9 4.02 0.15 4.35; H10 2.99 -1.30 4.38; C11 1.83 2.39 5.59; H12 1.82 2.16 6.67; H13 1.00 3.09 5.39; H14 2.77 2.90 5.35; Si(l) 2.74 2.21 1.77"}}, "notes": ["SiH(CH3)3* is taken as it lands from the gas, with no full bond from its Si to the slab. A form with one may be much lower, and may be the one in which it lands on another face.", "The clean face's top is no saddle.", "In RPBE the reactant lies above the free molecule at this structure, so barriers and rates from that state mean little there."], "run_times": ["a search for a fragment's layers with the learned potential PET-MAD (89 atoms): 1,412 s on 16 vCPUs (AMD EPYC).", "anneals by molecular dynamics, and relaxations with a learned potential, and not DFT (76 atoms): 113 s on one shared H100.", "relaxations with a learned potential, and not DFT (76 atoms): 1 s on one shared H100.", "rev-vdW-DF2 relaxation of a slab in our DFT code, 4 runs (76 atoms): 47 to 66 s each on 16 vCPUs (AMD EPYC).", "rev-vdW-DF2 single point on a slab in our DFT code, with a search for lower electronic states, 4 runs (76 to 90 atoms): 39 to 467 s each on 16 vCPUs (AMD EPYC).", "a search for a fragment's poses with the learned potential PET-MAD (90 atoms): 461 s on 16 vCPUs (AMD EPYC).", "a search for a step's saddles with the learned potential PET-MAD (90 atoms): 1,146 s on 16 vCPUs (AMD EPYC).", "rev-vdW-DF2 search for a saddle and its ends in our DFT code, with the learned potential PET-MAD choosing the steps (90 atoms): 1,432 s on 16 vCPUs (AMD EPYC).", "r²SCAN+rVV10 single point on a slab in our DFT code, with a search for lower electronic states, 2 runs (76 to 90 atoms): 149 to 187 s each on 16 vCPUs (AMD EPYC).", "optB88-vdW single point on a slab in our DFT code, with a search for lower electronic states, 2 runs (76 to 90 atoms): 47 to 210 s each on 16 vCPUs (AMD EPYC, Intel Xeon).", "RPBE single point on a slab in our DFT code, with a search for lower electronic states, 2 runs (76 to 90 atoms): 33 to 70 s each on 16 vCPUs (AMD EPYC, Intel Xeon).", "rev-vdW-DF2 force constants of an adsorbate by finite differences in our DFT code, 3 runs (90 atoms): 588 to 1,186 s each on 16 vCPUs (AMD EPYC, Intel Xeon)."]}